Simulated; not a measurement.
{"title": "HF breaking the last Si–Si back bond of (*Si)SiH₂F, on Si(111), with one H on each top Si atom", "sort": "cleavage of the last back bond", "process": "chemical etching, by neutral molecules or atoms in a vacuum, with no ions, light or solvent", "equation": "(*Si)SiH₂F + HF(g) → *SiH + SiH₂F₂(g)", "notation": "A star marks an atom that is bound to the rest of the solid, a dot a dangling bond, and (g) one molecule or atom in the gas.", "surface": "Si(111), with one H on each top Si atom. In place of one H, a further Si atom with H, H and F was bound to the surface.", "molecules": ["HF, hydrogen fluoride"], "series": [{"series": "A molecule breaks one of a surface atom's bonds (the proton's relay: none; the surface: Si(111), with one H on each top Si atom; the site: 1; the bond: to *Si (a back bond); the atom's end groups: H₂F; the atom's bonds to the solid: 1; the added atom: Si)", "what_changes": "the etchant", "here": "HF"}, {"series": "A molecule breaks one of a surface atom's bonds (the etchant: HF; the surface: Si(111), with one H on each top Si atom; the site: 1; the bond: to *Si (a back bond); the atom's end groups: H₂F; the atom's bonds to the solid: 1; the added atom: Si)", "what_changes": "the proton's relay", "here": "none"}, {"series": "A molecule breaks one of a surface atom's bonds (the etchant: HF; the proton's relay: none; the surface: Si(111), with one H on each top Si atom; the site: 1; the bond: to *Si (a back bond); the atom's bonds to the solid: 1; the added atom: Si)", "what_changes": "the atom's end groups", "here": "H₂F"}, {"series": "A molecule breaks one of a surface atom's bonds (the etchant: HX; the proton's relay: none; the surface: Si(111), with one H on each top Si atom; the site: 1; the bond: to *Si (a back bond); the atom's end groups: H₂X; the atom's bonds to the solid: 1; the added atom: Si)", "what_changes": "the halogen X", "here": "F"}], "method": {"slab": "The slab was cut from the bulk crystal, with 3 bilayers and an H-capped back. The lowest bilayer and its H are held. For this record DFT relaxed all but the 27 held atoms of the slab's 75 (Si₅₅H₁₉F), in a periodic cell of 11.53 by 11.53 Å at 120° (1.15 nm²) that is 27.5 Å high.", "dft": "Plane-wave PAW DFT, with a cutoff of 570 eV (around which the plane waves fade out), a 2×2 mesh of k-points shifted from Γ by 0.5 and 0.5 of a step, Gaussian smearing of 0.01 eV and a dipole correction. Each gas is one molecule in a box, at the same cutoff. Structures were converged on r²SCAN+rVV10's own forces, to 0.03 eV/Å unless a doubt says otherwise, by our optimiser, in which a learned potential only chooses the next point. Each energy is then a single point with a search for lower electronic states, magnetic ones included. The values in HSE06-D3(BJ), rev-vdW-DF2, RPBE and ωB97M-V are such single points on r²SCAN+rVV10's structures, and not those methods' own minima or saddles. RPBE has no dispersion term, so can put a state that dispersion binds, as it does a large adsorbed molecule, far too high.", "search": "Paths were searched with the potential PET-MAD (PET-MAD-S 1.6, learned from r²SCAN without spin), with D3(BJ) added. From 1 choice of reacting atoms it relaxed 109 poses with the bonds half made, tried to climb from 15 of them to saddles, and drove the bonds from 10 other starts, and found 25 paths, repeats included. 3 of the lowest paths were then tried in DFT. The record gives one that runs downhill from the gas if there is one, and otherwise the lowest, preferring those without side reactions. Each saddle has a negative curvature in DFT, and was followed down on both sides. A lower path, or another reaction altogether, may exist. Any barrier between the gas and the path's start wasn't searched for in DFT. Beside those counts, a second search from 30 new starts, with another learned potential, offered DFT one further path. The lowest product was also sought by a second search, from new starts.", "clusters": "A value “on a cluster” is the slab's in ωB97M-V, plus the named method's less ωB97M-V's on H12F2Si5, which is cut from each structure around the reacting atoms, with H on its 9 cut bonds. A gas is its own cluster. Those runs are the DFT code's, all-electron and scalar-relativistic, with the functionals in x2c-TZVPPall with added diffuse functions, and with no counterpoise correction. CCSD(T) is on restricted Hartree–Fock orbitals, with a frozen core and frozen natural orbitals, in x2c-TZVPPall, and MP2 adds the step to x2c-QZVPPall with diffuse functions, without extrapolating. Whatever the cluster leaves out, such as most of a molecule's binding by dispersion, stays the hybrid's. As a test of the cut, the change from r²SCAN+rVV10 to ωB97M-V in the barrier differs by 0.01 eV between cluster and slab, or 1% of that value.", "zero_point_terms": "They are harmonic, from the vibrations of 10 atoms at and around the reacting bonds, with all the others held.", "warnings": "The optimiser's points go through the program's interface for dynamics, which can warn of a trajectory's energy whenever the search jumps to an unrelated structure. A real change of electronic state at a given structure shows against its single point, and is then listed as a doubt."}, "known_errors": ["Where 17 saddles from the same search were set against experiments, mostly for small molecules on silicon and metals, r²SCAN+rVV10's energy from the gas was off by 0.38 eV on average (70% of their mean size), and too low in 16. Against seven measured activation energies of eliminations from silanes, halodisilanes and germanes in the gas, r²SCAN+rVV10 with zero-point terms was off by 0.18 eV on average (8%), and missed our mark on the changes between like reactions (0.28 eV off, or about 100% of their mean size). On those molecules ωB97M-V (7%) and CCSD(T) (5%) met our marks. The highest step of one atom's removal didn't predict the measured activation energies of eight whole etches of Si and SiO₂, and missed our mark. Three of those, all by halogens or their atoms, had a stage for which no path to a stable product was found, and the other five were off by 0.8 eV on average (about 80%).", "In a random 44 steps with a whole barrier, a harder search from another seed moved that by a mean 0.04 eV (3%), and lowered no highest saddle by over 0.05 eV, but in two it found only a barrier 0.3 or 0.5 eV (5 or 48%) higher. Of eight with a partial or stray path, it lowered one by 1.05 eV (75% of those barriers' mean). Of 11 with no barrier, it gave a saddle in one. ", "Energies are electronic ones, extrapolated to no smearing, with no zero-point, thermal or entropy terms and no spin–orbit coupling. They hold for this slab and coverage, and the slab's size wasn't varied for this case."], "reacting_bonds": {"mechanism_searched": "The reacting Si atom gains F, and the Si atom from which it parts gains H.", "site_and_mechanism": "directly", "bonds_to_form": ["Si72–F76", "Si46–H77"], "bonds_to_break": ["F76–H77", "Si72–Si46"]}, "outcome": "One saddle was found on the path.", "values": [{"quantity": "barrier", "definition": "The energy of the saddle less that of the adsorbed complex. The path itself starts 0.12 eV above the latter, and no barrier between those two was calculated.", "eV": {"r²SCAN+rVV10": 1.35, "CCSD(T) on a cluster": 1.73, "HSE06-D3(BJ)": 1.55, "rev-vdW-DF2": 1.33, "RPBE": 1.5, "ωB97M-V": 1.56}, "agreement": "The slab's 4 methods with dispersion span 0.23 eV, or 17% of r²SCAN+rVV10's value.", "zero_point_term_to_add_eV": {"r²SCAN+rVV10": -0.11}}, {"quantity": "saddle's energy from the gas", "definition": "The energy of the saddle less that of the reactants apart. It's negative where the saddle lies below the gas's level.", "eV": {"r²SCAN+rVV10": 1.05, "CCSD(T) on a cluster": 1.44, "HSE06-D3(BJ)": 1.27, "rev-vdW-DF2": 1.06, "RPBE": 1.42, "ωB97M-V": 1.27}, "agreement": "The slab's 4 methods with dispersion agree on the sign, and span 0.22 eV, or 21% of r²SCAN+rVV10's value. RPBE, without dispersion, has the same sign as r²SCAN+rVV10.", "zero_point_term_to_add_eV": {"r²SCAN+rVV10": -0.04}}, {"quantity": "reverse barrier", "definition": "The energy of the saddle less that of the path's end.", "eV": {"r²SCAN+rVV10": 2.47, "CCSD(T) on a cluster": 2.87, "HSE06-D3(BJ)": 2.46, "rev-vdW-DF2": 2.36, "RPBE": 2.7, "ωB97M-V": 2.71}, "agreement": "The slab's 4 methods with dispersion span 0.35 eV, or 14% of r²SCAN+rVV10's value.", "zero_point_term_to_add_eV": {"r²SCAN+rVV10": -0.08}}, {"quantity": "adsorption energy", "definition": "The energy of the adsorbed complex less that of the reactants apart. It's negative where the gas binds, before it reacts. Only places near the reacting sites were searched.", "eV": {"r²SCAN+rVV10": -0.31, "CCSD(T) on a cluster": -0.29, "HSE06-D3(BJ)": -0.28, "rev-vdW-DF2": -0.27, "RPBE": -0.08, "ωB97M-V": -0.29}, "agreement": "The slab's 4 methods with dispersion agree on the sign, and span 0.04 eV, or 13% of r²SCAN+rVV10's value. RPBE, without dispersion, has the same sign as r²SCAN+rVV10.", "zero_point_term_to_add_eV": {"r²SCAN+rVV10": 0.06}}, {"quantity": "reaction energy", "definition": "The energy of the products apart less that of the reactants apart. It's negative where the step releases energy. The surface after was relaxed from this path's end, and may not be in its lowest form.", "eV": {"r²SCAN+rVV10": -1.32, "CCSD(T) on a cluster": -1.32, "HSE06-D3(BJ)": -1.04, "rev-vdW-DF2": -1.2, "RPBE": -1.34, "ωB97M-V": -1.32}, "agreement": "The slab's 4 methods with dispersion agree on the sign, and span 0.28 eV, or 21% of r²SCAN+rVV10's value. RPBE, without dispersion, has the same sign as r²SCAN+rVV10.", "zero_point_term_to_add_eV": {"r²SCAN+rVV10": 0.02}}, {"quantity": "reaction energy before anything leaves", "definition": "The energy of the path's end less that of the reactants apart.", "eV": {"r²SCAN+rVV10": -1.42, "CCSD(T) on a cluster": -1.43, "HSE06-D3(BJ)": -1.18, "rev-vdW-DF2": -1.3, "RPBE": -1.27, "ωB97M-V": -1.44}, "agreement": "The slab's 4 methods with dispersion agree on the sign, and span 0.26 eV, or 18% of r²SCAN+rVV10's value. RPBE, without dispersion, has the same sign as r²SCAN+rVV10.", "zero_point_term_to_add_eV": {"r²SCAN+rVV10": 0.03}}, {"quantity": "desorption energy of what leaves", "definition": "The energy of the products apart less that of the path's end. It includes the surface's relaxation afterwards, and no barrier to it was searched for.", "eV": {"r²SCAN+rVV10": 0.1, "CCSD(T) on a cluster": 0.11, "HSE06-D3(BJ)": 0.15, "rev-vdW-DF2": 0.1, "RPBE": -0.07, "ωB97M-V": 0.12}, "agreement": "The slab's 4 methods with dispersion agree on the sign, and span 0.05 eV. RPBE, without dispersion, has the opposite sign to r²SCAN+rVV10.", "zero_point_term_to_add_eV": {"r²SCAN+rVV10": -0.01}}], "rate_constants": {"about": "log₁₀ of rates in s⁻¹ over one saddle at one site, by harmonic transition-state theory. Each takes its method's energies, and r²SCAN+rVV10's quantum vibrations of the atoms that the zero-point terms cover, with those under 50 cm⁻¹ raised to that. The spread is that of the methods with dispersion. It isn't the whole error, since tunnelling, other paths, anharmonic motion and the other atoms' entropy are left out. None is given where a barrier is too low for the theory, or from a molecule that the method binds by under 3kT. They haven't been checked against measurements, and aren't rates of growth or etching.", "tables": [{"of": "From the gas over the saddle. It's for a free site and an ideal gas at 1 Torr, and holds while adsorbed molecules mostly desorb again. None is given where they would mostly fill the site.", "rates": [{"celsius": 25, "log10_per_second": {"r²SCAN+rVV10": -14.2, "CCSD(T) on a cluster": -20.9, "HSE06-D3(BJ)": -18.0, "rev-vdW-DF2": -14.4, "RPBE": -20.6, "ωB97M-V": -17.9}, "spread_in_decades": 6.7}, {"celsius": 250, "log10_per_second": {"r²SCAN+rVV10": -7.0, "CCSD(T) on a cluster": -10.9, "HSE06-D3(BJ)": -9.3, "rev-vdW-DF2": -7.2, "RPBE": -10.7, "ωB97M-V": -9.2}, "spread_in_decades": 3.9}, {"celsius": 600, "log10_per_second": {"r²SCAN+rVV10": -3.1, "CCSD(T) on a cluster": -5.4, "HSE06-D3(BJ)": -4.5, "rev-vdW-DF2": -3.2, "RPBE": -5.3, "ωB97M-V": -4.4}, "spread_in_decades": 2.3}]}, {"of": "From the adsorbed complex over the saddle. The molecule can desorb instead, so this doesn't rank gases by how readily they react.", "rates": [{"celsius": 25, "log10_per_second": {"r²SCAN+rVV10": -9.5, "CCSD(T) on a cluster": -15.9, "HSE06-D3(BJ)": -12.8, "rev-vdW-DF2": -9.0, "RPBE": null, "ωB97M-V": -13.0}, "spread_in_decades": 6.9}, {"celsius": 250, "log10_per_second": {"r²SCAN+rVV10": -0.5, "CCSD(T) on a cluster": -4.2, "HSE06-D3(BJ)": -2.4, "rev-vdW-DF2": -0.2, "RPBE": null, "ωB97M-V": -2.5}, "spread_in_decades": 4.0}, {"celsius": 600, "log10_per_second": {"r²SCAN+rVV10": 4.2, "CCSD(T) on a cluster": 2.1, "HSE06-D3(BJ)": null, "rev-vdW-DF2": null, "RPBE": null, "ωB97M-V": 3.1}}]}, {"of": "Backwards from the path's end over the saddle. The molecule can desorb instead, so this doesn't rank gases by how readily they react.", "rates": [{"celsius": 25, "log10_per_second": {"r²SCAN+rVV10": -28.9, "CCSD(T) on a cluster": -35.8, "HSE06-D3(BJ)": -28.8, "rev-vdW-DF2": -27.0, "RPBE": null, "ωB97M-V": -33.0}, "spread_in_decades": 8.8}]}]}, "notes": ["A separate search over sites and conformers found no product of this equation alone that lies more than 0.05 eV below this path's."], "states": {"about": "All of these are r²SCAN+rVV10's, unless a key names another method. An atom's number is its place in the cell, and a bonded neighbour is any atom within about 1.3 times the sum of the covalent radii, which at a saddle can be a mere contact. Energies count from the surface before the step, with any arriving gas far away. An imaginary wavenumber is from DFT's curvature along a direction that the optimiser's model gave, so its size is a lower limit. Stiff vibrations are the harmonic ones above 1300 cm⁻¹, of the atoms around the reacting bonds alone. Bader's charges are left out where their basins were doubtful, and on a slab with covalent bonds between like atoms, where their signs can mislead. Löwdin's are on another scale, and are too positive by the electrons that their orbitals miss, as their mean shows. A slab's gap and edges are those of the whole thin slab at its k-points, surface states and underside included, so they aren't the material's own. Those points omit Γ, so they can overstate even the slab's gap, and serve only to compare states. Where a molecule has no bound empty level, its LUMO is a state of its box. The dipole is the whole cell's, and is positive where its positive end is on top.", "in_order": [{"state": "the surface before the step", "is": "a minimum", "lengths_Å": {"Si72–Si46": 2.34}, "stiff_vibrations_per_cm": [2206, 2215], "bonded_neighbours_Å": {"Si46": "Si72 2.34, Si45 2.35, Si37 2.35, Si43 2.35", "Si72": "H74 1.48, H73 1.48, F75 1.61, Si46 2.34"}, "loewdin_charges_e": {"Si46": -0.03, "Si72": 0.94, "mean of all atoms": 0.04}, "gap_eV": {"r²SCAN+rVV10": 1.42, "HSE06-D3(BJ)": 1.85}, "band_edges_from_the_vacuum_eV": {"r²SCAN+rVV10": {"highest_filled": -5.16, "lowest_empty": -3.74}, "HSE06-D3(BJ)": {"highest_filled": -5.41, "lowest_empty": -3.56}}, "dipole_e_Å": -0.07}, {"state": "the arriving gas", "is": "a molecule of HF", "lengths_Å": {"F76–H77": 0.92}, "stiff_vibrations_per_cm": [4095], "bonded_neighbours_Å": {"F76": "H77 0.92", "H77": "F76 0.92"}, "loewdin_charges_e": {"F76": -0.46, "H77": 0.53, "mean of all atoms": 0.04}, "homo_lumo_gap_eV": {"r²SCAN+rVV10": 9.73, "HSE06-D3(BJ)": 10.74}}, {"state": "the adsorbed complex", "is": "a minimum off the path, the lowest that was found with the gas whole, which may lie at another site", "energy_eV": -0.31, "lengths_Å": {"F76–H77": 0.93, "H77–F75": 1.78, "F76–F75": 2.71}, "stiff_vibrations_per_cm": [2216, 2228, 3896], "bonded_neighbours_Å": {"F75": "Si72 1.63", "F76": "H77 0.93", "H77": "F76 0.93"}, "loewdin_charges_e": {"F75": -0.49, "F76": -0.47, "H77": 0.5, "mean of all atoms": 0.04}, "gap_eV": {"r²SCAN+rVV10": 1.42, "HSE06-D3(BJ)": 1.85}, "dipole_e_Å": -0.13}, {"state": "the path's start", "is": "a minimum", "energy_eV": -0.19, "lengths_Å": {"Si72–F76": 2.86, "Si46–H77": 3.79, "F76–H77": 0.94, "Si72–Si46": 2.35}}, {"state": "the saddle", "is": "a saddle", "energy_eV": 1.05, "lengths_Å": {"Si72–F76": 1.95, "Si46–H77": 1.78, "F76–H77": 1.23, "Si72–Si46": 2.63}, "angles_deg": {"H77–F76–Si72": 63, "Si46–Si72–F76": 81, "F76–H77–Si46": 174, "Si72–Si46–H77": 42}, "imaginary_wavenumber_per_cm": 988, "stiff_vibrations_per_cm": [1438, 2259, 2288], "bonded_neighbours_Å": {"Si46": "H77 1.78, Si45 2.35, Si37 2.35, Si43 2.36, Si72 2.63", "Si72": "H74 1.47, H73 1.47, H77 1.77, F75 1.64, F76 1.95, Si46 2.63", "F76": "H77 1.23, Si72 1.95", "H77": "F76 1.23, Si72 1.77, Si46 1.78"}, "loewdin_charges_e": {"Si46": 0.01, "Si72": 1.16, "F76": -0.48, "H77": 0.24, "mean of all atoms": 0.04}, "gap_eV": {"r²SCAN+rVV10": 1.43, "HSE06-D3(BJ)": 1.85}, "dipole_e_Å": -0.12}, {"state": "the path's end", "is": "a minimum", "energy_eV": -1.42, "lengths_Å": {"Si72–F76": 1.58, "Si46–H77": 1.49, "F76–H77": 2.76, "Si72–Si46": 4.72}, "stiff_vibrations_per_cm": [2179, 2280, 2288], "bonded_neighbours_Å": {"Si46": "H77 1.49, Si43 2.34, Si45 2.35, Si37 2.35", "Si72": "H73 1.47, H74 1.47, F76 1.58, F75 1.58", "F76": "Si72 1.58", "H77": "Si46 1.49"}, "loewdin_charges_e": {"Si46": 0.16, "Si72": 1.52, "F76": -0.48, "H77": -0.05, "mean of all atoms": 0.04}, "gap_eV": {"r²SCAN+rVV10": 1.42, "HSE06-D3(BJ)": 1.85}, "dipole_e_Å": 0.26}, {"state": "the surface after the step", "is": "a minimum", "lengths_Å": {"Si46–H77": 1.5}, "stiff_vibrations_per_cm": [2146], "bonded_neighbours_Å": {"Si46": "H77 1.50, Si37 2.35, Si45 2.35, Si43 2.35", "H77": "Si46 1.50"}, "loewdin_charges_e": {"Si46": 0.15, "H77": -0.05, "mean of all atoms": 0.04}, "gap_eV": {"r²SCAN+rVV10": 1.42, "HSE06-D3(BJ)": 1.85}, "band_edges_from_the_vacuum_eV": {"r²SCAN+rVV10": {"highest_filled": -5.04, "lowest_empty": -3.62}, "HSE06-D3(BJ)": {"highest_filled": -5.27, "lowest_empty": -3.43}}, "dipole_e_Å": 0.0}, {"state": "the leaving gas", "is": "a molecule of SiH₂F₂", "lengths_Å": {"Si72–F76": 1.58}, "stiff_vibrations_per_cm": [2281, 2290], "bonded_neighbours_Å": {"Si72": "H74 1.47, H73 1.47, F75 1.58, F76 1.58", "F76": "Si72 1.58"}, "loewdin_charges_e": {"Si72": 1.53, "F76": -0.49, "mean of all atoms": 0.06}, "homo_lumo_gap_eV": {"r²SCAN+rVV10": 8.48, "HSE06-D3(BJ)": 9.06}}]}, "structures": {"about": "Positions in Å of the reacting groups and the atoms that hold them, with the vacuum along +z. The minima and saddles are r²SCAN+rVV10's. The slab is periodic in its plane, so two bonded atoms may be printed a cell apart.", "the path's start": "Si37 5.76 5.54 13.77; Si43 1.91 5.54 13.81; Si45 3.84 2.23 13.78; Si46 3.84 4.44 14.58; Si72 4.11 4.30 16.91; H73 4.37 5.61 17.55; H74 3.05 3.54 17.60; F75 5.47 3.44 17.08; F76 1.73 5.82 17.34; H77 1.75 6.62 16.86", "the saddle": "Si37 5.79 5.56 13.80; Si43 1.91 5.55 13.74; Si45 3.85 2.20 13.80; Si46 3.85 4.44 14.51; Si72 4.23 4.22 17.10; H73 4.84 5.36 17.79; H74 3.54 3.14 17.81; F75 5.58 3.43 16.62; F76 2.55 5.21 17.11; H77 3.02 4.92 16.00", "the path's end": "Si37 5.77 5.55 13.77; Si43 1.92 5.55 13.76; Si45 3.85 2.22 13.77; Si46 3.84 4.44 14.53; Si72 5.13 3.75 19.02; H73 6.08 4.66 19.67; H74 4.85 2.52 19.77; F75 5.72 3.35 17.60; F76 3.77 4.52 18.78; H77 3.81 4.45 16.02"}, "run_times": ["relaxations with the learned potential PET-MAD and D3(BJ) (75 atoms): 47 s on 8 vCPUs (Intel Xeon).", "r²SCAN+rVV10 relaxation, with the learned potential PET-MAD choosing the steps, 11 runs (72 to 77 atoms): 27 to 207 s each on 16 vCPUs (AMD EPYC, Intel Xeon).", "r²SCAN+rVV10 single point, with a search for lower electronic states, 14 runs (72 to 77 atoms): 50 to 169 s each on 16 vCPUs (AMD EPYC, Intel Xeon).", "search for the step's paths with the learned potential PET-MAD and D3(BJ) (77 atoms): 735 s on 16 vCPUs (AMD EPYC).", "starts for a second search with the learned potential PET-MAD and D3(BJ) (77 atoms): 202 s on 8 vCPUs (AMD EPYC).", "searches for saddles and their ends with a learned potential, and not DFT (77 atoms): 66 s on one shared H100.", "single points on a second search's paths with the learned potential PET-MAD and D3(BJ) (77 atoms): 35 s on 4 vCPUs (Intel Xeon).", "r²SCAN+rVV10 relaxation of a molecule in the DFT code, with the learned potential PET-MAD choosing the steps, 3 runs (2 to 5 atoms): 11 to 29 s each on 8 vCPUs (AMD EPYC).", "r²SCAN+rVV10 single point of a molecule in the DFT code, with a search for lower electronic states, 3 runs (2 to 5 atoms): 17 to 28 s each on 8 vCPUs (AMD EPYC).", "r²SCAN+rVV10 search for saddles and their ends in the DFT code, with the learned potential PET-MAD choosing the steps (77 atoms): 1,011 s on 16 vCPUs (Intel Xeon).", "search for the lowest product with the learned potential PET-MAD and D3(BJ) (77 atoms): 84 s on 16 vCPUs (AMD EPYC).", "first guesses at the step's saddles with the learned potential PET-MAD and D3(BJ) (77 atoms): 320 s on 16 vCPUs (AMD EPYC).", "relaxations with a learned potential, and not DFT (72 atoms): 11 s on one shared H100.", "checks of the proposed structures with the learned potential PET-MAD and D3(BJ) (77 atoms): 29 s on 8 vCPUs (AMD EPYC).", "rev-vdW-DF2 single point of a molecule in the DFT code, with a search for lower electronic states, 2 runs (2 to 5 atoms): 9 to 23 s each on 8 vCPUs (AMD EPYC).", "RPBE single point of a molecule in the DFT code, with a search for lower electronic states, 2 runs (2 to 5 atoms): 6 to 8 s each on 8 vCPUs (AMD EPYC).", "HSE06-D3(BJ) single point of a molecule in the DFT code, with a search for lower electronic states, 2 runs (2 to 5 atoms): 12 to 16 s each on 8 vCPUs (AMD EPYC).", "ωB97M-V single point of a molecule in the DFT code, with a search for lower electronic states, 2 runs (2 to 5 atoms): 30 to 57 s each on 8 vCPUs (AMD EPYC).", "rev-vdW-DF2 single point, with a search for lower electronic states (75 atoms): 39 s on 16 vCPUs (AMD EPYC).", "RPBE single point, with a search for lower electronic states (75 atoms): 31 s on 16 vCPUs (AMD EPYC).", "HSE06-D3(BJ) single point, with a search for lower electronic states (75 atoms): 14 s on one H200.", "ωB97M-V single point, with a search for lower electronic states (75 atoms): 36 s on one H200.", "rev-vdW-DF2 single points on 4 structures in the DFT code, with a search for lower electronic states (77 atoms): 270 s on 16 vCPUs (Intel Xeon).", "RPBE single points on 4 structures in the DFT code, with a search for lower electronic states (77 atoms): 112 s on 16 vCPUs (AMD EPYC).", "HSE06-D3(BJ) single points on 4 structures in the DFT code, with a search for lower electronic states (77 atoms): 51 s on one H200.", "ωB97M-V single points on 4 structures in the DFT code, with a search for lower electronic states (77 atoms): 159 s on one H200.", "r²SCAN+rVV10 force constants by finite differences in the DFT code, 5 runs (72 to 77 atoms): 194 to 473 s each on 16 vCPUs (AMD EPYC).", "r²SCAN+rVV10 force constants by finite differences in the DFT code, 2 runs (2 to 5 atoms): 25 to 77 s each on 8 vCPUs (AMD EPYC).", "single points of a molecule or a capped cluster in HSE06-D3(BJ), ωB97M-V, r²SCAN+rVV10, in a triple-zeta basis, in the DFT code, 7 runs (2 to 19 atoms): 3 to 31 s each on 8 vCPUs (AMD EPYC, Intel Xeon).", "CCSD(T) of a molecule or a capped cluster in a triple-zeta basis, with MP2 in a quadruple-zeta one, in the DFT code, 4 runs (17 to 19 atoms): 37 to 94 s each on 16 vCPUs (AMD EPYC, Intel Xeon).", "CCSD(T) of a molecule or a capped cluster in a triple-zeta basis, with MP2 in a quadruple-zeta one, in the DFT code, 3 runs (2 to 14 atoms): 4 to 56 s each on 8 vCPUs (AMD EPYC, Intel Xeon)."]}